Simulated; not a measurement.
{"formula": "Pb2Al2Si2O9", "space_group": "Pbcn", "property": "refractive index and optical absorption", "method": {"name": "r²SCAN by independent particles, moved to HSE06's gap, without excitons, local fields, phonons or spin–orbit coupling", "program": "dft", "known_error": "In our tests on 54 crystals with direct gaps over 1.2 eV, it missed the refractive index measured below the gap by 3% on average, while Abbe numbers were about a quarter too high, and absorption near the edge was often only half the measured."}, "notes": ["If p, d or f levels of Pb form a band edge, spin–orbit coupling mixes them, which can brighten a weak or forbidden transition, though not one that parity forbids, and can shrink the spread between polarisations.", "The onsets share the error of HSE06's gap. In our tests on 56 compounds of Tl, Pb or Bi, HSE06 without spin–orbit coupling missed the measured gap by 0.5 eV on average, and was usually too wide.", "The remaining notes are on the crystal's structure and ground state.", "The gap in r²SCAN is typically 20 to 30% too narrow, by our tests.", "With spin–orbit coupling a gap in r²SCAN is usually too narrow, so it needn't be nearer the real one than the gap without."], "caution": "Some of these results are doubtful; see the notes after them.", "structure": {"cell": {"a": 6.918, "b": 10.707, "c": 9.751}, "sites": [["Pb", "8d", 0.0536, 0.3043, 0.0491], ["Al", "4a", 0, 0, 0], ["Al", "4c", 0, 0.8537, 0.25], ["Si", "8d", 0.2168, 0.4116, 0.7484], ["O", "4c", 0, 0.5235, 0.25], ["O", "8d", 0.1088, 0.1415, 0.5772], ["O", "8d", 0.152, 0.007, 0.8365], ["O", "8d", 0.1846, 0.2736, 0.8161], ["O", "8d", 0.192, 0.1058, 0.096]], "relaxed_in": "r²SCAN", "starting_structure": "a measured one from the Crystallography Open Database"}, "values": {"refractive_index_at_long_wavelengths": 1.93, "electronic_permittivity": 3.71, "refractive_index_at_589_nm": 1.97, "refractive_index_at_589_nm_by_polarisation": {"along a": 1.96, "along b": 1.97, "along c": 1.97}, "birefringence_at_long_wavelengths": 0.003, "birefringence_at_589_nm": 0.006, "abbe_number": 33, "onset_of_direct_absorption_at_1_per_μm_eV": 4.32, "onset_above_band_gap_eV": 0.45, "onset_of_direct_absorption_at_10_per_μm_eV": 4.82, "direct_absorption_at_589_nm_per_μm": 0, "efficiency_of_an_ideal_solar_cell_0.5_μm_thick_by_direct_absorption_percent": 0.0}, "ground_state": {"method": "r²SCAN", "program": "dft", "energy_above_hull_meV_per_atom": 0, "magnetic_order": "none"}, "notes_on_the_results": {"notes": ["Every transition is moved up by 0.72 eV, which makes the least direct gap 3.87 eV, as in HSE06. That is also its band gap.", "The transition across r²SCAN's least direct gap, at Γ, is weak: its Kane energy 2|p|²/m is 0.01 eV, as a mean over polarisations (0.04 along a, 0.00 along b and 0.00 along c). The first transition at that point whose mean Kane energy is 1 eV or more lies 0.42 eV higher.", "Direct absorption that is under 1 per μm, but can still matter in a thick piece, begins at the least direct gap of 3.87 eV.", "Some polarisation reaches 1 per μm at 4.29 eV, and at 4.58 eV all of them do, a spread of 0.30 eV. By axis, it is first reached at 4.58 eV along a, 4.29 eV along b and 4.46 eV along c.", "Up to 11 eV, the mean ε₂, smoothed by 0.1 eV, has a peak of 4.5 at 8.2 eV.", "Spin–orbit coupling, which is left out, narrows the least direct gap by 0.18 eV, and may move the onsets by as much.", "The remaining notes are on the crystal's structure and ground state.", "The ground state's band edges weren't searched for again with spin–orbit coupling, so its gap with that may be too wide."]}, "run_times": {"this_property": ["HSE06 single point with band energies (60 atoms, 12 k-points, bands at 7 k-points): 49 s on 32 vCPUs (AMD EPYC).", "r²SCAN single point with independent-particle optics (60 atoms, 24 k-points, 12-point k-mesh for the optics, 354 bands, k·p interpolation between the k-points): 65 s on 16 vCPUs (AMD EPYC).", "r²SCAN single point with independent-particle optics (60 atoms, 24 k-points, 1 k-point for the optics, 89 empty bands): 26 s on 16 vCPUs (AMD EPYC).", "Together these used 50 vCPU-minutes."]}}